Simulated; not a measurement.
{"formula": "C4H5GdN2O7S", "space_group": "P2_1/c", "property": "band gap", "method": {"name": "HSE06, without phonons or spin–orbit coupling", "program": "dft", "known_error": "In our tests on crystals other than halides to which it gave 4 to 6 eV, HSE06 missed 14 measured band gaps by 0.4 eV on average, nearly always too narrow, and 28 edges of absorption by as much, either way."}, "notes": ["HSE06 with spin–orbit coupling isn't set up here for magnets.", "Coordinates of k are in the reciprocal axes of the conventional cell.", "The remaining notes are on the crystal's structure and ground state.", "r²SCAN+rVV10 can choose the wrong magnetic order, or give one to a crystal that really has none."], "caution": "The crystal's structure or ground state is in some doubt; see the notes after the results.", "values": {"band_gap_eV": 4.82, "gap_type": "direct", "valence_top_at": "Γ", "conduction_bottom_at": "Γ", "least_direct_gap_eV": 4.82, "band_gap_with_spin_orbit_eV": null}, "structure": {"cell": {"a": 11.104, "b": 6.478, "c": 12.109, "beta": 107.8}, "sites": [["Gd", "4e", 0.1615, 0.1366, 0.1065], ["C", "4e", 0.2767, 0.2236, 0.8917], ["C", "4e", 0.391, 0.2341, 0.9918], ["C", "4e", 0.4838, 0.7375, 0.9986], ["C", "4e", 0.4927, 0.2277, 0.1745], ["O", "4e", 0.0415, 0.0196, 0.226], ["O", "4e", 0.0514, 0.6807, 0.5104], ["O", "4e", 0.1331, 0.0075, 0.6007], ["O", "4e", 0.178, 0.1562, 0.9121], ["O", "4e", 0.1978, 0.6203, 0.9394], ["O", "4e", 0.2638, 0.7001, 0.6256], ["O", "4e", 0.2824, 0.2194, 0.2942], ["N", "4e", 0.3782, 0.2124, 0.1007], ["N", "4e", 0.4215, 0.7435, 0.8828], ["H", "4e", 0.0365, 0.0593, 0.8085], ["H", "4e", 0.0807, 0.5273, 0.8055], ["H", "4e", 0.327, 0.7236, 0.8474], ["H", "4e", 0.433, 0.7177, 0.0605], ["H", "4e", 0.4826, 0.7203, 0.2328], ["S", "4e", 0.1632, 0.6758, 0.0423]], "relaxed_in": "r²SCAN+rVV10", "starting_structure": "a measured one from the Crystallography Open Database"}, "ground_state": {"method": "r²SCAN+rVV10", "program": "dft", "energy_above_hull_meV_per_atom": 96, "band_gap_eV": 3.87, "magnetic_order": "ferromagnetic", "kind_of_order_is_decided_in_this_method": false}, "notes_on_the_results": {"notes": ["Both edges belong to the majority spin.", "The valence bands are as high at the zone-boundary point k = (0.5, 0, 0), to within 0.01 eV.", "The remaining notes are on the crystal's structure and ground state.", "The magnetic order is undecided, since the lowest states are too close to rank with confidence."]}, "run_times": {"this_property": ["HSE06 single point with band energies (80 atoms, 9 k-points, bands at 7 k-points, spin-polarised): 83 s on 32 vCPUs (AMD EPYC)."]}}